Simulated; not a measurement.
{"formula": "TmPtIn", "space_group": "P-62m", "property": "orbital make-up of the electronic states", "method": {"name": "r²SCAN, with Löwdin's projections of the states", "program": "our DFT code", "known_error": "In our tests on 61 crystals, our DFT code and VASP agreed within 0.05 eV on a centre and 1 point on a share nine times in ten, but another choice of orbitals often changes a share by 10 to 60% of itself, and typically moves a centre by 0.1 eV, or by 0.3 for an early metal's d and 0.7 for a metal's p."}, "notes": ["Our DFT code projects the states on free atoms' orbitals, made orthogonal by Löwdin's method, and our own script averages over energy, so counts and shares are approximate.", "A shell's centre is the mean energy of the middle 80% of its filled states, over all its element's atoms, and its marks are the means around their 10% and 90% points. Its count includes its share of the bonds, so a formally empty shell has one too.", "Energies are from the Fermi level, and states are counted down to −12 eV, or −17 for Tm 5d, In 5s and In 5p. A shell may have gaps between its marks, so its centre is a mean and needn't be a level. Weight in a distant band can pull a mark far out, and the centre too.", "Densities of states are of both spins, and are converged to about 5%, except beside narrow peaks and in dips. Those at the Fermi level are averaged over about 0.1 eV, so beside a steep edge they take in its tail.", "The rest of the states lies in shells that aren't named, such as most elements' outer s, or in no orbital, as between the atoms. Most metals' empty p shells aren't projected on, so their neighbours' counts and shares take in part of that weight.", "The d shell of Tm is wide enough to take in part of the neighbours' states, so its weight in the filled states and at the Fermi level can be too high.", "These states are calculated without spin–orbit coupling, which would split In 5p and Pt 5d.", "The remaining notes are on the crystal's structure and ground state.", "Tm is calculated as trivalent, with its 4f electrons held in the core, so their moment and levels are left out. Its PAW file is pslibrary's, regenerated with an added f projector that was set by agreement with VASP.", "The ground state's values with spin–orbit coupling are our DFT code's without it, plus the changes that VASP finds in r²SCAN, since our DFT code can't add it with our PAW files that hold 4f electrons in the core."], "caution": "The crystal's structure or ground state is in some doubt; see the notes after the results.", "values": {"filled_shells": {"Tm 5d": {"electrons_per_atom": 2.0, "centre_eV": -2.72, "lower_mark_eV": -6.0, "upper_mark_eV": -0.2}, "Pt 5d": {"electrons_per_atom": 9.0, "centre_eV": -3.47, "lower_mark_eV": -4.5, "upper_mark_eV": -2.3}, "In 5s": {"electrons_per_atom": 1.1, "centre_eV": -6.1, "lower_mark_eV": -8.4, "upper_mark_eV": -1.8}, "In 5p": {"electrons_per_atom": 2.3, "centre_eV": -2.9, "lower_mark_eV": -6.3, "upper_mark_eV": -0.3}}, "states_at_the_fermi_level_per_eV_per_atom": 0.73, "mean_states_per_eV_per_atom_in_ranges_from_the_fermi_level": {"−1.5 to 0 eV": 0.49, "−0.3 to 0 eV": 0.65, "0 to 0.3 eV": 0.53, "0 to 1.5 eV": 0.32}, "shares_at_the_fermi_level_percent": {"Tm 5d": 43, "In 5p": 34, "Pt 5d": 11, "In 5s": 1, "the rest": 11}, "states_at_the_fermi_level_per_eV_per_atom_of_its_element": {"Tm 5d": 0.94, "Pt 5d": 0.23, "In 5s": 0.024, "In 5p": 0.75}}, "structure": {"cell": {"a": 7.583, "c": 3.786}, "sites": [["Tm", "3f", 0.4051, 0, 0], ["Pt", "1a", 0, 0, 0], ["Pt", "2d", "1/3", "2/3", 0.5], ["In", "3g", 0.7376, 0, 0.5]], "relaxed_in": "r²SCAN", "starting_structure": "a calculated one from the Materials Project"}, "ground_state": {"method": "r²SCAN", "program": "our DFT code", "energy_above_hull_meV_per_atom": 0, "magnetic_order_without_4f_moments": "none"}, "notes_on_the_results": {"notes": ["Within 1.5 eV of the Fermi level the density of states, per eV and atom and averaged over about 0.1 eV, is highest (0.75) at −0.05 eV. It stays above half of that from −0.78 to +0.33 eV. Within 1.5 eV of the Fermi level it is lowest (0.20) at +1.05 eV.", "The remaining notes are on the crystal's structure and ground state.", "Learned potentials relaxed some other structures of this formula and put them higher, and DFT didn't calculate them, so one may still be lower."]}, "run_times": {"this_property": ["Our DFT code, r²SCAN single point with density of states (9 atoms, 324 k-points, 1,700-point k-mesh for the density of states): 23 s on 16 vCPUs (AMD EPYC)."]}}